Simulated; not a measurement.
{"material": "amorphous Sb₃₃Sn₁₅Se₅₂", "nominal_atomic_percent": {"Sb": 33.0, "Se": 52.0, "Sn": 15.0}, "how_its_cells_were_made": "A learned potential (a NEP) cooled 6 melts of about 100 atoms (starting temperature 1200 K) at 0.7 to 2.1 K/ps, under 0.3 GPa, and another, PET-MAD, annealed them. VASP, in r²SCAN+rVV10 without spin, then relaxed each glass's atoms and volume at 0 K. The melts were cooled under a load, which was chosen to bring six trial glasses near their measured densities. So fast a quench leaves more disorder than a real glass has, and the composition may really crystallise or unmix.", "remarks": ["Some of these results are doubtful; see the notes after them."], "cells": 5, "density": {"method": "The volume that VASP's r²SCAN+rVV10 gave after the learned potential's quench.", "known_error": "It was about 4% under the measured density in 32 chalcogenide glasses and films.", "g_per_cm3": 5.51}, "thermal_conductivity": {"method": "Calculated by the harmonic theory of Allen and Feldman, in r²SCAN+rVV10 without spin, by our plane-wave PAW DFT code. That relaxed each cell's atoms again at its volume, to 0.003 eV/Å, and found its force constants by perturbation theory, at 300 eV and Γ. They were interpolated to 4×4×4 wavevectors, with the long-ranged forces of the Born charges. Those forces are left out in cell 5, and the levels there are smeared by 0.05 eV. A mode's diffusivity sums its couplings to the others by the heat flux, and we gave that sum's delta function a Gaussian's standard deviation of 0.31 to 0.34 meV, which is four spacings of the lower half of the modes. The modes have Bose–Einstein statistics, and the structure is frozen at every temperature. Anharmonicity, the long free paths of sound waves, any electrons' heat and a film's interfaces are left out.", "known_error": "It usually reads low, and it failed its check on changes. For about 35 chalcogenide glasses and films at room temperature, it gave a median of about 0.75 of the measured value, and 0.6 to 1.15 for eight in ten. Most bulk selenides read about 0.7, as did Ge₂Sb₂Te₅, the best-measured film, while one laboratory's films and two Te-rich glasses mostly read high. It followed the changes among bulk Ge–Ga–Se glasses, but among like tellurides it did worse than assuming none. Other temperatures are unchecked, and many such glasses soften or crystallise below 600 K.", "numerical_tests": "In tests on about ten chalcogenide cells, another k-point moved the value at 300 K by up to 4%, and the recommended 500 eV by about 1% at most. Leaving out the Born charges' forces lowered it by 2 to 6%. VASP's force constants, with our own sum, gave 7% more in one cell. Twice the atoms moved GeSe₂'s by −1 ± 3%.", "cautions": ["Some of these results are doubtful; see the notes after them."], "at_300_k_w_per_m_k": 0.195, "its_standard_error_over_the_cells": 0.005, "by_cell_at_300_k_w_per_m_k": {"1": 0.195, "2": 0.21, "3": 0.182, "4": 0.188, "5": 0.198}, "thermal_diffusivity_at_300_k_mm2_per_s": 0.145, "by_temperature_w_per_m_k": {"100 K": 0.175, "150 K": 0.187, "200 K": 0.191, "250 K": 0.194, "300 K": 0.195, "400 K": 0.196, "500 K": 0.197, "600 K": 0.197}, "notes_on_the_results": {"cautions": ["In cell 5, some interpolated modes away from Γ are imaginary, and are left out.", "Cell 5: Its response to a field was very uneven, or off by over 10% by the program's estimate, so it was run again without the field."]}}, "minimum_thermal_conductivity": {"method": "Cahill and Pohl's formula, for comparison, with the speeds of sound from Voigt's averages of VASP's r²SCAN+rVV10 elastic constants. For those a learned potential proposed how the ions follow a strain.", "known_error": "It reads high. For about 35 chalcogenides, the value at 300 K was a median 1.3 times the measured one, and 1.1 to 2.1 for eight in ten. Such cells' Young's moduli average about 14% under the measured ones, so the speeds are probably a little low.", "longitudinal_and_transverse_speeds_km_per_s": [2.43, 1.3], "at_300_k_w_per_m_k": 0.29, "at_high_temperature_w_per_m_k": 0.29}, "thermodynamics": {"method": "Our harmonic sums over the same r²SCAN+rVV10 modes of our DFT code, at constant volume.", "known_error": "They weren't checked against measurements. They leave out anharmonicity, expansion, the glass transition and the configurational entropy.", "heat_capacity_j_per_g_k": {"100 K": 0.199, "150 K": 0.225, "200 K": 0.236, "250 K": 0.241, "300 K": 0.244, "400 K": 0.248, "500 K": 0.249, "600 K": 0.25}, "vibrational_entropy_at_300_k_j_per_k_and_mole_of_atoms": 46.0, "zero_point_energy_mev_per_atom": 20.5}, "vibrations": {"method": "Our sums over the same harmonic r²SCAN+rVV10 modes and Allen–Feldman diffusivities of our DFT code, with the cells pooled. A participation ratio is 1 where all atoms share a mode's energy equally.", "known_error": "They weren't checked against measurements. In four cells of various glasses, VASP's wavenumbers agreed within about 5 cm⁻¹ (root mean square). So small a cell describes the lowest band poorly, and overstates a localised mode's participation ratio.", "columns": ["per cent of the modes", "their mean diffusivity in mm²/s", "per cent of the conductivity at 300 K", "their mean participation ratio at Γ", "per cent of the infrared intensity at Γ, by the Born charges of cells 1, 2, 3 and 4"], "by_wavenumber_per_cm": {"0 to 20": [2.4, 0.536, 9.2, 0.31, 0.9], "20 to 40": [9.9, 0.305, 21.5, 0.48, 3.6], "40 to 60": [13.9, 0.207, 20.4, 0.49, 5.0], "60 to 80": [13.2, 0.166, 15.5, 0.47, 8.3], "80 to 100": [11.7, 0.132, 10.8, 0.41, 10.4], "100 to 120": [7.1, 0.097, 4.7, 0.28, 11.0], "120 to 140": [6.3, 0.076, 3.3, 0.2, 14.7], "140 to 160": [8.9, 0.074, 4.4, 0.22, 15.2], "160 to 180": [9.2, 0.075, 4.6, 0.26, 14.9], "180 to 200": [8.4, 0.066, 3.7, 0.22, 9.0], "200 to 220": [7.3, 0.036, 1.7, 0.15, 5.5], "220 to 240": [1.8, 0.014, 0.2, 0.06, 1.6]}}, "dielectric_response": {"method": "Perturbation theory in r²SCAN+rVV10 by our DFT code, on one shifted k-point, with the ions' part from the harmonic modes at Γ. One soft mode can dominate that part in a cell, so these are medians over cells 1, 2, 3 and 4.", "known_error": "These weren't checked against measurements, and defect levels in a quenched cell's gap can inflate them. In 99 chalcogenide cells the electronic constant was a median 6% above that of a method in VASP, and the static one 9%. In cells 1, 2, 3 and 4, the program warned that the k-points may be too few for this response.", "electronic_dielectric_constant": 14.3, "static_dielectric_constant": 44.7, "mean_born_charges_e": {"Sb": 2.71, "Se": -2.65, "Sn": 3.22}}, "notes_on_the_results": {"remarks": ["1 of the 6 melts showed Bragg peaks at first, and ended amorphous only when cooled again, faster.", "1 of the 6 melts ended with crystallites or stacked layers, and is left out."]}, "run_times": ["r²SCAN+rVV10 relaxation, perturbation theory with a field and Allen–Feldman sums in our DFT code, 5 runs (98 to 102 atoms): 1,010 to 1,221 s each on 16 vCPUs (AMD EPYC).", "r²SCAN+rVV10 relaxation, perturbation theory and Allen–Feldman sums in our DFT code (102 atoms): 925 s on 16 vCPUs (AMD EPYC)."]}